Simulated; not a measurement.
{"formula": "C11H9FN2O5", "space_group": "P-1", "property": "refractive index and optical absorption", "method": {"name": "r²SCAN+rVV10 by independent particles, moved to HSE06's gap, without excitons, local fields, phonons or spin–orbit coupling", "program": "dft", "known_error": "In our tests on three crystals of molecules or rare-gas atoms the refractive index was 6 to 9% too high, partly because their relaxed cells are denser than the measured ones."}, "notes": ["Local fields, which are strong in a molecule or a molecular ion, would lower the index most along its bonds, and can halve the birefringence, though they hardly changed a carbonate's.", "The onsets rest on HSE06's gap, which is too narrow in such crystals, and leave out excitons, which lower a real edge and so take back much of that error, or reverse it. In our two tests, that gap lay 0.3 and 0.4 eV above the measured edge of absorption.", "Coordinates of k are in the reciprocal axes of the conventional cell.", "The remaining notes are on the crystal's structure and ground state.", "In a crystal of molecules, the gap in r²SCAN+rVV10 was typically 35 to 45% narrower than by G₀W₀ in our tests."], "values": {"refractive_index_at_long_wavelengths": 1.76, "electronic_permittivity": 3.09, "refractive_index_at_589_nm": 1.81, "refractive_index_at_589_nm_by_polarisation": {"at 23° from c": 1.45, "nearly perpendicular to the bc plane": 1.87, "at 45° from b": 2.07}, "birefringence_at_long_wavelengths": 0.543, "birefringence_at_589_nm": 0.625, "abbe_number": 17, "onset_of_direct_absorption_at_1_per_μm_eV": 4.11, "onset_above_band_gap_eV": 0.01, "onset_of_direct_absorption_at_10_per_μm_eV": 4.11, "direct_absorption_at_589_nm_per_μm": 0, "efficiency_of_an_ideal_solar_cell_0.5_μm_thick_by_direct_absorption_percent": 0.0}, "structure": {"cell": {"a": 6.751, "b": 8.51, "c": 10.298, "alpha": 68.94, "beta": 86.84, "gamma": 79.25}, "sites": [["C", "2i", 0.008, 0.397, 0.3075], ["C", "2i", 0.1688, 0.468, 0.249], ["C", "2i", 0.1662, 0.1316, 0.1159], ["C", "2i", 0.2116, 0.9699, 0.215], ["C", "2i", 0.2213, 0.1368, 0.4417], ["C", "2i", 0.3223, 0.2182, 0.0498], ["C", "2i", 0.3704, 0.3748, 0.2829], ["C", "2i", 0.4126, 0.8907, 0.2503], ["C", "2i", 0.4322, 0.0229, 0.8176], ["C", "2i", 0.4533, 0.7219, 0.3596], ["C", "2i", 0.4762, 0.8603, 0.9167], ["H", "2i", 0.0118, 0.1956, 0.0878], ["H", "2i", 0.0842, 0.8256, 0.5599], ["H", "2i", 0.0927, 0.9018, 0.2679], ["H", "2i", 0.1457, 0.5374, 0.7178], ["H", "2i", 0.2767, 0.0844, 0.7914], ["H", "2i", 0.3457, 0.4665, 0.541], ["H", "2i", 0.3571, 0.7925, 0.9695], ["H", "2i", 0.3836, 0.4244, 0.9056], ["H", "2i", 0.4776, 0.8621, 0.5916], ["O", "2i", 0.2446, 0.989, 0.5289], ["O", "2i", 0.2688, 0.3764, 0.9572], ["O", "2i", 0.3162, 0.6509, 0.427], ["O", "2i", 0.3548, 0.3491, 0.6162], ["O", "2i", 0.4737, 0.5719, 0.7658], ["N", "2i", 0.0362, 0.2342, 0.4021], ["N", "2i", 0.3805, 0.2116, 0.3798], ["F", "2i", 0.1477, 0.6279, 0.1575]], "relaxed_in": "r²SCAN+rVV10", "starting_structure": "a measured one from the Crystallography Open Database"}, "ground_state": {"method": "r²SCAN+rVV10", "program": "dft", "energy_above_hull_meV_per_atom": 202, "magnetic_order": "none"}, "notes_on_the_results": {"notes": ["Every transition is moved up by 0.77 eV, which makes the least direct gap 4.11 eV, as in HSE06. That is also its band gap.", "The transition across r²SCAN+rVV10's least direct gap, at the zone-boundary point k = (0.5, 0.5, 0.5), is allowed: its Kane energy 2|p|²/m is 1.28 eV, as a mean over polarisations.", "Some polarisation reaches 1 per μm at 4.11 eV, and at 4.30 eV all of them do, a spread of 0.18 eV. The first polarisation lies at 47° from b and the last at 21° from c, 85° apart.", "Up to 11 eV, the mean ε₂, smoothed by 0.1 eV, has 5 peaks, of which the lowest in energy and the most prominent are 5.6 at 4.7 eV, 2.3 at 5.5 eV, 3.3 at 6.3 eV and 2.2 at 7.5 eV.", "The remaining notes are on the crystal's structure and ground state.", "Its volume ends 5% smaller than in the measured structure from which it began. The calculation leaves out thermal and zero-point expansion."]}, "run_times": {"this_property": ["HSE06 single point with band energies (56 atoms, 12 k-points, bands at 6 k-points): 36 s on 16 vCPUs (Intel Xeon).", "r²SCAN+rVV10 single point with independent-particle optics (56 atoms, 36 k-points, 233 bands, k·p interpolation between the k-points): 37 s on 16 vCPUs (Intel Xeon).", "r²SCAN+rVV10 single point with independent-particle optics (56 atoms, 36 k-points, 1 k-point for the optics, 78 empty bands): 18 s on 16 vCPUs (AMD EPYC).", "Together these used 24 vCPU-minutes."]}}